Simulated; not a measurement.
{"formula": "Ca3In3Ga8", "space_group": "Immm", "property": "relaxed structure and formation energy", "method": {"name": "r²SCAN", "program": "dft", "known_error": "On alloys and other crystals with few anions or none in our tests, it missed measured formation enthalpies by 0.05 eV per atom and volumes by 1.5% on average. Its competing phases and elements may have used any of our builds. Put on one zero, their energies agreed within 0.13 meV per atom in nine of ten, but about one magnetic run in fifty ended in another state."}, "notes": ["A learned potential took the relaxation's first steps, and DFT finished it. No distortion of lower symmetry was looked for, except any that an order of spins or orbitals brings, so the crystal may be unstable against one.", "The hull is built from a list of measured and predicted phases of these elements, in the same method. Most of those were relaxed by a learned potential and then loosely by DFT, which in a few left the potential's cell as it was.", "The states at the Fermi level are averaged over about 0.1 eV.", "A label such as Ca1 counts that element's sites, in the structure's order.", "The formation energy is relative to fcc Ca, tetragonal In and α-Ga.", "Our list of phases has no other structure of this formula, so none was compared."], "structure": {"cell": {"a": 4.323, "b": 10.157, "c": 13.78}, "sites": [["Ca", "2a", 0, 0, 0], ["Ca", "4i", 0, 0, 0.3112], ["In", "2d", 0.5, 0, 0.5], ["In", "4h", 0, 0.2198, 0.5], ["Ga", "8l", 0, 0.2683, 0.1589], ["Ga", "8l", 0, 0.3765, 0.3346]], "relaxed_in": "r²SCAN", "before_relaxation": {"source": "a calculated one from the Alexandria database", "space_group": "Immm", "cell": {"a": 4.362, "b": 10.434, "c": 13.756}, "sites": [["Ca", "2a", 0, 0, 0], ["Ca", "4i", 0, 0, 0.3108], ["In", "2d", 0.5, 0, 0.5], ["In", "4h", 0, 0.2178, 0.5], ["Ga", "8l", 0, 0.2688, 0.1599], ["Ga", "8l", 0, 0.3778, 0.3361]]}}, "values": {"formation_energy_eV_per_atom": -0.387, "energy_above_hull_meV_per_atom": 42, "cohesive_energy_eV_per_atom": 2.97, "band_gap_eV": 0.0, "states_at_fermi_level_per_eV_per_atom": 0.3, "unenhanced_sommerfeld_coefficient_mJ_per_K2_per_mol_of_atoms": 0.71, "density_g_per_cm3": 5.61, "volume_Å3_per_atom": 21.61, "magnetic_order": "none", "dimensions_of_bonding": 3, "is_polar": false, "nearest_neighbours_Å": {"Ga–Ga": 2.51, "In–Ga": 2.78, "In–In": 3.11, "Ca–Ga": 3.21}, "neighbours": {"Ca1": "12 Ga (8 at 3.38 and 4 at 3.50 Å) and 4 In at 3.57 Å", "Ca2": "10 Ga (4 at 3.21, 4 at 3.22 and 2 at 3.44 Å) and 4 In (2 at 3.38 and 2 at 3.43 Å)", "In1": "4 In at 3.11 Å, 4 Ga at 3.21 Å and 4 Ca at 3.38 Å [cuboctahedron]", "In2": "6 Ga (2 at 2.78 and 4 at 3.08 Å), 2 In at 3.11 Å and 4 Ca (2 at 3.43 and 2 at 3.57 Å) [distorted cuboctahedron]", "Ga1": "3 Ga (2 at 2.62 and 1 at 2.66 Å), 3 In (2 at 3.08 and 1 at 3.21 Å) and 4 Ca (2 at 3.22, 1 at 3.44 and 1 at 3.50 Å) [2 more Ga at 3.33 Å]", "Ga2": "4 Ga (1 at 2.51, 2 at 2.62 and 1 at 2.66 Å), 1 In at 2.78 Å and 4 Ca (2 at 3.21 and 2 at 3.38 Å)"}, "lowest_mixture_of_other_formulas": [{"formula": "CaGa4", "space_group": "I4/mmm", "share_of_atoms": 0.714, "formation_energy_eV_per_atom": -0.422, "structure_is_from": "the Materials Project"}, {"formula": "CaIn2", "space_group": "P6_3/mmc", "share_of_atoms": 0.214, "formation_energy_eV_per_atom": -0.594, "structure_is_from": "the Materials Project"}, {"formula": "In", "share_of_atoms": 0.071}], "energy_above_that_mixture_meV_per_atom": 42}, "notes_on_the_results": {"notes": ["No moments survive from a start with parallel spins."]}, "run_times": {"relaxation_and_ground_state": ["The learned potential PET-MAD, first guess at the structure, which DFT may not use (14 atoms): 9 s on 4 vCPUs (AMD EPYC).", "r²SCAN single point, 2 runs (14 atoms): 14 s (135 k-points, light settings) and 18 s (40 k-points, spin-polarised) on 4 vCPUs (AMD EPYC).", "r²SCAN single point, 2 runs (14 atoms): 9 s (135 k-points, spin-polarised, light settings) and 11 s (288 k-points) on 16 vCPUs (AMD EPYC).", "r²SCAN relaxation, 2 runs (14 atoms): 16 s (135 k-points, 7 steps) and 19 s (288 k-points, 6 steps) on 16 vCPUs (AMD EPYC).", "r²SCAN single point with band energies (14 atoms, 135 k-points, bands at 148 k-points): 15 s on 16 vCPUs (AMD EPYC).", "Together these used 21 vCPU-minutes."]}}